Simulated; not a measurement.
{"formula": "CaSO4", "space_group": "P2_1/c", "property": "Seebeck coefficient against doping and temperature", "of": {"carriers": "holes"}, "method": {"name": "Boltzmann equation at a constant relaxation time, on HSE06's bands with spin–orbit coupling, as our own script fitted them to its levels and r²SCAN's", "program": "The DFT code and BoltzTraP2 26.3.1", "known_error": "In our only tests with gaps over 1 eV in r²SCAN, on three oxides and TiCoSb, whose gaps reach 2.2 eV, it fell short of all 14 measured coefficients, typically by a third."}, "notes": ["BoltzTraP2 interpolated the bands from 162 k-points that symmetry leaves distinct, and misses further points near the edges by about 2 meV.", "Each mass is that of one parabolic band with as many holes and the same conductivity or Seebeck coefficient.", "The values without an axis are for grains of all orientations side by side. In so low a symmetry the axes are the conductivity's principal ones, which are found anew at each doping and temperature.", "While one sign of carrier conducts, the coefficient depends on how the relaxation time changes with energy, and not on its length. The second set of values has scattering in proportion to the density of states, which in doped crystals missed measurements by more, nearly always falling short, and sometimes had the wrong sign.", "Doping only moves the Fermi level in the static crystal's bands, which is crude at 10²¹ per cm³. Phonon drag and polarons are left out, and whether the crystal can be so doped or so heated isn't calculated.", "The remaining notes are on the crystal's structure and ground state.", "A real form can lie above another if it is made at high pressure or temperature. DFT can also misrank two forms, as r²SCAN puts rutile above anatase, and hcp Co above bcc.", "The gap in r²SCAN is typically 20 to 30% too narrow, by our tests."], "caution": "Some of these results are doubtful; see the notes after them.", "structure": {"cell": {"a": 6.357, "b": 6.893, "c": 8.092, "beta": 126.53}, "sites": [["Ca", "4e", 0.1847, 0.1555, 0.2809], ["S", "4e", 0.3104, 0.662, 0.1965], ["O", "4e", 0.1306, 0.6678, 0.6205], ["O", "4e", 0.1944, 0.5096, 0.2481], ["O", "4e", 0.3329, 0.6011, 0.0324], ["O", "4e", 0.4214, 0.2096, 0.1253]], "relaxed_in": "r²SCAN", "starting_structure": "a calculated one from the Materials Project"}, "values": {"net_doping_per_cm3": [1e+18, 1e+19, 1e+20, 1e+21], "seebeck_coefficient_microvolt_per_K": {"300 K": [747, 549, 351, 161], "600 K": [806, 607, 409, 210], "900 K": [836, 638, 440, 241]}, "seebeck_coefficient_with_scattering_by_density_of_states_microvolt_per_K": {"300 K": [692, 494, 299, 126], "600 K": [775, 576, 378, 184], "900 K": [812, 614, 415, 218]}, "seebeck_coefficient_by_axis_microvolt_per_K": {"best conducting": {"300 K": [733, 535, 337, 150], "600 K": [802, 604, 406, 209], "900 K": [834, 636, 437, 239]}, "second": {"300 K": [763, 564, 367, 171], "600 K": [806, 608, 409, 208], "900 K": [834, 636, 437, 238]}, "third": {"300 K": [761, 562, 365, 173], "600 K": [817, 618, 420, 221], "900 K": [850, 652, 454, 255]}}, "conductivity_over_relaxation_time_1e18_per_ohm_m_s": {"300 K": [0.0046, 0.046, 0.46, 4.2], "600 K": [0.0034, 0.034, 0.34, 3.2], "900 K": [0.0026, 0.026, 0.26, 2.4]}, "conductivity_over_relaxation_time_by_axis_1e18_per_ohm_m_s": {"best conducting": {"300 K": [0.0072, 0.072, 0.71, 6.2], "600 K": [0.005, 0.05, 0.5, 4.6], "900 K": [0.0037, 0.037, 0.37, 3.5]}, "second": {"300 K": [0.005, 0.05, 0.5, 5.0], "600 K": [0.0039, 0.039, 0.39, 3.7], "900 K": [0.0029, 0.029, 0.29, 2.8]}, "third": {"300 K": [0.0016, 0.016, 0.16, 1.5], "600 K": [0.0013, 0.013, 0.13, 1.2], "900 K": [0.001, 0.01, 0.1, 0.99]}}, "fermi_level_below_the_valence_band_top_eV": {"300 K": [-0.16, -0.1, -0.04, 0.03], "600 K": [-0.38, -0.26, -0.14, -0.02], "900 K": [-0.62, -0.44, -0.26, -0.08]}, "conductivity_mass_in_electron_masses": {"300 K": [6.1, 6.1, 6.2, 6.7], "600 K": [8.2, 8.2, 8.3, 8.8], "900 K": [11, 11, 11, 12]}, "seebeck_mass_in_electron_masses": {"300 K": [7.1, 7.1, 7.1, 6.8], "600 K": [5.6, 5.6, 5.6, 5.3], "900 K": [4.7, 4.7, 4.7, 4.5]}, "highest_power_factor_over_relaxation_time_1e10_W_per_m_K2_s": {"300 K": 11, "600 K": 14, "900 K": 14}, "doping_at_that_power_factor_per_cm3": {"300 K": 9e+20, "600 K": 1e+21, "900 K": 1e+21}, "seebeck_coefficient_at_that_power_factor_microvolt_per_K": {"300 K": 170, "600 K": 210, "900 K": 241}, "gap_of_these_bands_eV": 8.21}, "ground_state": {"method": "r²SCAN", "program": "dft", "energy_above_hull_meV_per_atom": 14, "magnetic_order": "none"}, "notes_on_the_results": {"notes": ["The holes are so heavy that they may hop rather than move in bands, which the calculation assumes.", "The bands are r²SCAN's, corrected by a fit to HSE06's own levels at 50 k-points. Near the edges the fit misses a point that is left out of it by about 7 meV, on average.", "The bands have a gap of 8.21 eV, against a gap of 7.04 eV in r²SCAN with spin–orbit coupling.", "Within 0.3 eV of their top, the valence bands have maxima at Γ (one valley), at a point near k = (0.07, 0.32, 0.22) (one valley, 0.25 eV lower) and at a point near k = (0.02, 0.5, −0.3) (2 valleys, 0.27 eV lower). Here k is in the reciprocal axes of the conventional cell. Valleys with a barrier of under 15 meV between them count as one.", "The highest power factor is sought among the dopings of 10¹⁷ to 10²¹ per cm³ that give the coefficient the carriers' own sign, and leave the Fermi level within 0.5 eV of the gap. At 600 and 900 K it is still rising at one of those limits.", "The remaining notes are on the crystal's structure and ground state.", "The crystal lies 14 meV per atom above another structure of this formula, a measured one (COD 9017811) in space group Cmcm."]}, "run_times": {"this_property": ["r²SCAN+SOC single point with band energies, 5 runs (24 atoms, 36 k-points): from 14 s (bands at 8 k-points) to 49 s (bands at 48 k-points) on 16 vCPUs (AMD EPYC), summing to 2.8 min.", "Gaussian-process model of a hybrid's correction to the bands, 4 runs: 2 to 4 s each on 4 vCPUs (Intel Xeon), summing to 11 s.", "HSE06+SOC single point with band energies, 4 runs (24 atoms, 18 k-points, light settings): from 51 s to 77 s (both of those: bands at 9 k-points) on 32 vCPUs (AMD EPYC), summing to 4.2 min.", "BoltzTraP2, band interpolation and Boltzmann transport (24 atoms, 18 bands, 162 irreducible k-points): 5 s on 4 vCPUs (Intel Xeon).", "BoltzTraP2, band interpolation and search for valleys (24 atoms, 18 bands, 162 irreducible k-points): 2 s on 4 vCPUs (Intel Xeon).", "Together these used 3.0 vCPU-hours."]}}